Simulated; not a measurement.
{"formula": "RhGe4", "space_group": "P3_121", "property": "phonon-limited electrical resistivity", "method": {"name": "Harmonic phonons and their coupling to the electrons by linear response in r²SCAN, without spin–orbit coupling, and then the Boltzmann equation, whose result our own script scales to the converged plasma energy", "program": "dft", "known_error": "In our tests it gave 0.35 to 1.6 times the measured resistivities of 37 compounds, and typically 0.85 times."}, "notes": ["The mesh of phonons stands for a supercell 13 Å wide. The electrons' smearing of 0.4 eV, with which the phonons were calculated, can hide a weak charge-density wave. For the sums over the Fermi surface, the phonons and their coupling were interpolated onto a much denser mesh.", "The resistivity that is given without an axis is the inverse of the conductivity's mean over directions, the mean free path is a mean too, and the plasma energy a root mean square.", "In our tests on 20 superconductors, λ in r²SCAN was typically 1.5 times the value inferred from experiment."], "caution": "Some of these results are doubtful; see the notes after them.", "structure": {"cell": {"a": 6.214, "c": 7.831}, "sites": [["Rh", "3a", 0.3176, 0, "1/3"], ["Ge", "3b", 0.0708, 0, "5/6"], ["Ge", "3b", 0.613, 0, "5/6"], ["Ge", "6c", 0.2223, 0.483, 0.9478]], "relaxed_in": "r²SCAN", "starting_structure": "a calculated one from the Materials Project"}, "values": {"resistivity_300K_microohm_cm": 120, "resistivity_by_axis_300K_microohm_cm": {"a": 180, "c": 73}, "resistivity_rise_300K_percent_per_K": 0.36, "resistivity_77K_microohm_cm": 20, "resistivity_of_8nm_wire_along_best_of_three_axes_300K_microohm_cm": 92, "current_weighted_mean_free_path_300K_nm": 3.2, "drude_lifetime_300K_fs": 7.3, "electronic_thermal_conductivity_by_wiedemann_franz_300K_W_per_m_K": 6.1, "plasma_energy_eV": 2.4, "plasma_energy_by_axis_eV": {"a": 2.0, "c": 3.0}, "root_mean_square_fermi_speed_1e6_m_per_s": 0.35, "states_of_both_spins_at_fermi_level_per_eV_per_atom": 0.31, "electron_phonon_coupling_lambda": 0.59, "transport_electron_phonon_coupling": 0.58, "phonon_energy_below_which_half_of_the_transport_coupling_lies_meV": 15, "phonon_energy_below_which_half_of_the_resistivity_at_77K_lies_meV": 12}, "ground_state": {"method": "r²SCAN", "program": "dft", "energy_above_hull_meV_per_atom": 96, "magnetic_order": "none"}, "notes_on_the_results": {"notes": ["The density of states is averaged over much less than 0.1 eV, and a mean over that range differs from it.", "In μΩ cm, the resistivity is 1207 times the transport coupling, λ_tr, over the square of the plasma energy in eV, times 0.96 for how fully 300 K excites the phonons, and times 1.00 for the rest: the current favours the states that scatter least, and the bands change within kT of the Fermi level. The rise with temperature and the value at 77 K are by Ziman's formula, which at 77 K lay 10 to 80% above the full Boltzmann equation in our tests.", "The wire is a square one along c, the best of three directions at right angles, whose walls scatter every electron diffusely. Wires in other directions may differ: in our two tests on cubic metals, they gave up to 7% more in NiAl, and about twice as much in ReO₃.", "The mean free path isn't scaled to the converged plasma energy, and its convergence with the mesh for the Fermi surface wasn't checked. With an eighth of the points on the mesh for the Fermi surface, the resistivity comes out 13% lower, and changes by up to 14% along single directions, and the wire's differs by 1%. That is usually mostly the coarser mesh's own error, and no error bar. The full mesh's density of states is within 3% of the converged one. The phonons' own mesh wasn't refined. The phonons were calculated directly at none of the wavevectors that would double the primitive cell, so an instability there could be missed.", "The Fermi level lies on a narrow peak, where the density of states is 27% above its mean over about 0.2 eV either way. The smeared phonons don't feel that peak, and scattering would wash it out, so λ may be too high."]}, "run_times": {"this_property": ["r²SCAN single point, 2 runs (15 atoms): 7 s (36 k-points) and 46 s (448 k-points) on 4 vCPUs (Intel Xeon Platinum 8488C).", "r²SCAN relaxation (15 atoms, 144 k-points, 4 steps): 9 s on 16 vCPUs (AMD EPYC).", "r²SCAN DFPT electron–phonon coupling with its ground state, Boltzmann resistivity and Eliashberg equations (15 atoms, 72 k-points, 9-point q-mesh, 1,944-point fine k- and q-mesh): 4.1 h on 60 vCPUs (Intel Xeon).", "Together these used 244 vCPU-hours."]}}